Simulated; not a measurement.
{"formula": "C4H8F2O6Pb2S2", "space_group": "C2/c", "property": "spin–orbit splittings at the band edges", "method": {"name": "r²SCAN with spin–orbit coupling", "program": "dft", "known_error": "In our tests on 11 semiconductors with no atom heavier than tellurium, r²SCAN's split-off energies were typically 5% under the measured ones (in Carrier and Wei, arXiv:cond-mat/0403409), while its gaps are usually too narrow, and its spin splittings have had only one test against measurement (Sakano et al., arXiv:1205.3005)."}, "notes": ["The bands, and so the gap, were made self-consistent with spin–orbit coupling, with no atom moved.", "The crystal has an inversion, which with time reversal keeps every level twofold, so no band's spins are split.", "Coordinates of k are in the reciprocal axes of the conventional cell.", "The remaining notes are on the crystal's structure and ground state.", "The gap in r²SCAN+rVV10 is typically 20 to 30% too narrow, by our tests.", "With spin–orbit coupling a gap in r²SCAN+rVV10 is usually too narrow, so it needn't be nearer the real one than the gap without."], "values": {"r²SCAN_gap_without_the_coupling_eV": 5.04, "r²SCAN_gap_with_the_coupling_eV": 4.44, "valence_top_at": "zone-boundary point k = (0.5, 0.5, 0)", "conduction_bottom_at": "near k = (0.64, 0.41, −0.23)", "valence_spin_splitting_meV": 0, "valence_spin_splitting_coefficient_α_eV_Å": 0, "conduction_spin_splitting_meV": 0, "conduction_spin_splitting_coefficient_α_eV_Å": 0}, "structure": {"cell": {"a": 26.569, "b": 4.567, "c": 8.714, "beta": 97.57}, "sites": [["Pb", "8f", 0.2041, 0.0159, 0.3571], ["H", "8f", 0.0256, 0.2754, 0.1153], ["H", "8f", 0.0292, 0.2759, 0.9152], ["H", "8f", 0.0698, 0.234, 0.6414], ["H", "8f", 0.0731, 0.2336, 0.4389], ["C", "8f", 0.0251, 0.4181, 0.0141], ["C", "8f", 0.0701, 0.3728, 0.5394], ["O", "8f", 0.1249, 0.2482, 0.2082], ["O", "8f", 0.1297, 0.2535, 0.9313], ["O", "8f", 0.1699, 0.3555, 0.5951], ["S", "8f", 0.1281, 0.431, 0.0714], ["F", "8f", 0.2481, 0.4623, 0.8759]], "relaxed_in": "r²SCAN+rVV10", "starting_structure": "a measured one from the Crystallography Open Database"}, "ground_state": {"method": "r²SCAN+rVV10", "program": "dft", "energy_above_hull_meV_per_atom": 115, "magnetic_order": "none"}, "notes_on_the_results": {"notes": ["Without the coupling, neither edge is a threefold level that lies clear of the other bands, so no split-off energy is given."]}, "run_times": {"this_property": ["r²SCAN single point, 2 runs (48 atoms): 11 s (25 k-points) and 19 s (96 k-points) on 16 vCPUs (AMD EPYC).", "r²SCAN single point with band energies, 2 runs (48 atoms, 25 k-points): 15 s (bands at 22 k-points) and 20 s (bands at 54 k-points) on 16 vCPUs (AMD EPYC).", "r²SCAN+SOC single point with band energies (48 atoms, 25 k-points, with a search for the band edges over many further k-points): 2.9 min on 16 vCPUs (AMD EPYC).", "Together these used 64 vCPU-minutes."]}}